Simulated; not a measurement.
{"material": "amorphous Zr₀.₉Si₀.₁O₁.₂₂N₀.₅₂ on monolayer MoS₂", "family": "amorphous insulators on monolayer channels", "design": {"channel": "MoS2", "host": "Zr", "guest": "Si", "share": 0.1, "nitrogen": 0.3}, "what": "one cell of amorphous Zr₀.₉Si₀.₁O₁.₂₂N₀.₅₂", "formula": "Zr34N20O46Si4", "method": "Quenched from the melt with the learned potential PET-MAD, which also gave the vibrations, and relaxed with its cell in r²SCAN (our DFT code). The gap with vibrations is from one snapshot, so its difference from the gap at rest is noisy. A gap is at Γ. It passes over one filled level for every 20 anions, and up to as many empty ones that are spread over fewer than ten atoms. The optical permittivity is from r²SCAN in VASP.", "check_against_measurements": {"summary": "This method failed its check, against 20 barriers for holes by photoemission on MoS₂ and WS₂ of one or more layers. A change of insulator was 1.31 eV off (root mean square), where 0.5 was allowed and predicting no change gives 1.28. The values were 1.0 eV off, and the worst, one each of TiO₂ and ZnO, 2.5 eV. Three changes of channel on silica were 0.95 eV off, against 0.57. Six conduction edges by internal photoemission were from 0.4 eV too low to 1.4 eV too high. These figures are from before hydrogen was tethered to the anions in the melt. The channel's gap, which the barrier for electrons subtracts, is unchecked, as are the density, the permittivity and the bonds.", "properties": {}}, "caveats": ["By our own rule, a cell is partly crystallised if its cations' strongest Bragg peak is over half a perfect crystal's. Glassy ones have 0.15 to 0.4 of it, and some lie between.", "The hybrid's gaps of these glasses can miss those of real films by about 2 eV either way. Silica's is 9.9 eV against a measured 8.9 (Afanas'ev and Stesmans, 2000)."], "quench_ps": 13.8, "partly_crystallised": false, "density_g_cm3": 5.294, "optical_permittivity_zz": 5.562, "gap_ev": {"r2scan": 2.902, "hse06": 3.701, "dielectric_dependent_pbe0": 3.898, "dielectric_dependent_pbe0_with_vibrations": 3.646}, "cations": {"Si": {"anions_around": 4.0, "median_bond_angstrom": 1.667}, "Zr": {"anions_around": 6.706, "median_bond_angstrom": 2.184}}, "largest_force_left_ev_angstrom": 0.049, "structure_from_learned_potential": {"lattice_angstrom": [[11.014, 0.0, 0.0], [0.0, 11.014, 0.0], [0.0, 0.0, 11.014]], "sites_fractional": [["Si", 0.5573, 0.1235, 0.3289], ["Zr", 0.1401, 0.9517, 0.3647], ["O", 0.2788, 0.0545, 0.4845], ["O", 0.43, 0.8122, 0.1429], ["O", 0.782, 0.2368, 0.8015], ["O", 0.0428, 0.5973, 0.4655], ["N", 0.9155, 0.7801, 0.2085], ["Zr", 0.3816, 0.8906, 0.5582], ["O", 0.0061, 0.8466, 0.4389], ["Zr", 0.0578, 0.131, 0.1087], ["Si", 0.2047, 0.1841, 0.4903], ["O", 0.7759, 0.0018, 0.9672], ["Zr", 0.9476, 0.6789, 0.8301], ["Zr", 0.6341, 0.0733, 0.0521], ["Si", 0.4306, 0.8207, 0.9928], ["Zr", 0.8186, 0.3465, 0.9566], ["O", 0.178, 0.2289, 0.0006], ["O", 0.9195, 0.2036, 0.0095], ["O", 0.9825, 0.298, 0.2629], ["N", 0.7622, 0.3485, 0.335], ["O", 0.584, 0.1294, 0.8601], ["Zr", 0.2716, 0.6102, 0.8002], ["Zr", 0.7196, 0.8598, 0.8425], ["N", 0.5532, 0.8933, 0.9361], ["Zr", 0.62, 0.4057, 0.1638], ["O", 0.781, 0.8099, 0.4561], ["N", 0.5049, 0.7538, 0.4903], ["Zr", 0.5694, 0.7066, 0.2381], ["Zr", 0.8955, 0.9179, 0.5989], ["O", 0.0143, 0.3612, 0.509], ["O", 0.0809, 0.6036, 0.7207], ["N", 0.668, 0.2618, 0.043], ["O", 0.5956, 0.7242, 0.7479], ["O", 0.6787, 0.0773, 0.2445], ["Zr", 0.0528, 0.4182, 0.6963], ["O", 0.0704, 0.1259, 0.4566], ["Zr", 0.1056, 0.4401, 0.3593], ["Zr", 0.9053, 0.6865, 0.3664], ["O", 0.4457, 0.0916, 0.0541], ["O", 0.2042, 0.0893, 0.2302], ["N", 0.427, 0.4899, 0.8251], ["N", 0.5221, 0.2713, 0.2889], ["Zr", 0.1474, 0.7132, 0.5606], ["Zr", 0.803, 0.6488, 0.1042], ["O", 0.8194, 0.7574, 0.6858], ["N", 0.1951, 0.4218, 0.8203], ["O", 0.2822, 0.805, 0.6979], ["Zr", 0.5703, 0.6052, 0.8981], ["O", 0.2327, 0.2902, 0.3887], ["O", 0.6828, 0.8462, 0.1948], ["N", 0.6083, 0.6093, 0.0889], ["O", 0.9694, 0.6477, 0.013], ["O", 0.9626, 0.021, 0.2303], ["Zr", 0.2807, 0.3821, 0.9956], ["O", 0.3167, 0.9164, 0.9675], ["Zr", 0.1343, 0.9066, 0.8078], ["Zr", 0.6061, 0.3317, 0.4627], ["O", 0.4911, 0.5355, 0.2901], ["N", 0.4379, 0.4129, 0.4905], ["N", 0.4481, 0.3869, 0.0747], ["Zr", 0.8102, 0.9395, 0.2952], ["N", 0.5914, 0.139, 0.4776], ["N", 0.8127, 0.4528, 0.1111], ["Zr", 0.1828, 0.1998, 0.8137], ["O", 0.4543, 0.0204, 0.2974], ["O", 0.2569, 0.5396, 0.3535], ["O", 0.1748, 0.8641, 0.192], ["O", 0.0103, 0.2604, 0.7816], ["O", 0.8955, 0.4797, 0.7838], ["Zr", 0.4224, 0.0417, 0.854], ["Zr", 0.6356, 0.1286, 0.6616], ["Zr", 0.8969, 0.0905, 0.8458], ["Zr", 0.8965, 0.2244, 0.4365], ["O", 0.3958, 0.6924, 0.9324], ["N", 0.2511, 0.8179, 0.4459], ["O", 0.7598, 0.6907, 0.9206], ["O", 0.0135, 0.0311, 0.715], ["N", 0.3644, 0.2403, 0.8464], ["N", 0.0719, 0.0037, 0.9744], ["O", 0.8454, 0.0446, 0.4558], ["O", 0.2555, 0.0377, 0.7635], ["N", 0.671, 0.4497, 0.874], ["Zr", 0.0444, 0.8259, 0.0674], ["Zr", 0.3683, 0.3875, 0.2758], ["Si", 0.8715, 0.4019, 0.2437], ["Zr", 0.5343, 0.3134, 0.9009], ["N", 0.288, 0.5688, 0.6167], ["O", 0.7383, 0.6299, 0.2972], ["O", 0.9572, 0.5218, 0.2754], ["O", 0.1381, 0.7458, 0.9037], ["N", 0.769, 0.9977, 0.7145], ["O", 0.22, 0.257, 0.6219], ["Zr", 0.3766, 0.3821, 0.6743], ["Zr", 0.732, 0.4032, 0.7014], ["N", 0.5635, 0.3121, 0.6802], ["O", 0.4881, 0.0045, 0.6787], ["Zr", 0.3938, 0.5907, 0.4651], ["O", 0.2125, 0.4065, 0.1704], ["Zr", 0.3386, 0.9886, 0.1609], ["Zr", 0.6643, 0.7051, 0.5791], ["O", 0.7798, 0.271, 0.5702], ["O", 0.0414, 0.8158, 0.6711], ["O", 0.6902, 0.5263, 0.5653], ["O", 0.926, 0.8549, 0.88]]}, "structure_after_r2scan": {"lattice_angstrom": [[11.318, -0.018, -0.107], [-0.018, 10.84, 0.096], [-0.107, 0.096, 10.816]], "sites_fractional": [["Si", 0.5576, 0.1222, 0.3296], ["Zr", 0.1465, 0.9593, 0.3676], ["O", 0.2875, 0.0777, 0.4782], ["O", 0.4322, 0.8094, 0.1492], ["O", 0.7823, 0.2317, 0.8053], ["O", 0.0633, 0.6062, 0.4572], ["N", 0.9126, 0.7826, 0.2092], ["Zr", 0.4275, 0.9426, 0.4953], ["O", 0.0228, 0.8479, 0.4449], ["Zr", 0.0607, 0.1388, 0.1122], ["Si", 0.2014, 0.1959, 0.4904], ["O", 0.77, 0.0004, 0.9656], ["Zr", 0.9473, 0.6769, 0.8243], ["Zr", 0.6257, 0.0419, 0.0554], ["Si", 0.4313, 0.8118, 0.9965], ["Zr", 0.795, 0.3237, 0.9745], ["O", 0.1819, 0.2345, 0.0079], ["O", 0.9207, 0.1991, 0.013], ["O", 0.9778, 0.2992, 0.2626], ["N", 0.7627, 0.347, 0.342], ["O", 0.5782, 0.1192, 0.8588], ["Zr", 0.2712, 0.6091, 0.8017], ["Zr", 0.7187, 0.855, 0.8391], ["N", 0.5519, 0.8809, 0.9357], ["Zr", 0.6153, 0.4063, 0.1701], ["O", 0.7939, 0.8168, 0.4499], ["N", 0.5248, 0.7614, 0.4543], ["Zr", 0.578, 0.7119, 0.2454], ["Zr", 0.8969, 0.9185, 0.5981], ["O", 0.0142, 0.3691, 0.5072], ["O", 0.0882, 0.6014, 0.7254], ["N", 0.6545, 0.248, 0.0538], ["O", 0.596, 0.7176, 0.7356], ["O", 0.6725, 0.076, 0.2487], ["Zr", 0.0517, 0.4181, 0.6958], ["O", 0.0747, 0.1299, 0.4558], ["Zr", 0.1106, 0.4535, 0.35], ["Zr", 0.9138, 0.6904, 0.369], ["O", 0.445, 0.0812, 0.0556], ["O", 0.2109, 0.0916, 0.2294], ["N", 0.4252, 0.4801, 0.8341], ["N", 0.5211, 0.2723, 0.2991], ["Zr", 0.1607, 0.7285, 0.5656], ["Zr", 0.8008, 0.6465, 0.1036], ["O", 0.8172, 0.7541, 0.6819], ["N", 0.1965, 0.4167, 0.8216], ["O", 0.2558, 0.7897, 0.7228], ["Zr", 0.5696, 0.6024, 0.8972], ["O", 0.2281, 0.305, 0.3882], ["O", 0.6826, 0.8583, 0.1794], ["N", 0.6102, 0.6072, 0.0897], ["O", 0.96, 0.6471, 0.0134], ["O", 0.9691, 0.0173, 0.2247], ["Zr", 0.2818, 0.3879, 0.9991], ["O", 0.3193, 0.9083, 0.9669], ["Zr", 0.1329, 0.9026, 0.8066], ["Zr", 0.6002, 0.3343, 0.4713], ["O", 0.4968, 0.5372, 0.291], ["N", 0.4375, 0.4193, 0.4904], ["N", 0.4446, 0.3802, 0.0832], ["Zr", 0.8148, 0.9451, 0.2896], ["N", 0.5777, 0.1159, 0.4837], ["N", 0.8029, 0.4506, 0.1139], ["Zr", 0.1797, 0.1975, 0.8208], ["O", 0.4538, 0.0124, 0.305], ["O", 0.2651, 0.5502, 0.3481], ["O", 0.1726, 0.8645, 0.1919], ["O", 0.0108, 0.2568, 0.7807], ["O", 0.8941, 0.4886, 0.7631], ["Zr", 0.4163, 0.0338, 0.844], ["Zr", 0.6357, 0.1243, 0.6685], ["Zr", 0.902, 0.0825, 0.8502], ["Zr", 0.8955, 0.2332, 0.4446], ["O", 0.395, 0.6814, 0.9396], ["N", 0.2717, 0.8377, 0.4533], ["O", 0.7569, 0.6856, 0.9156], ["O", 0.0095, 0.0295, 0.7097], ["N", 0.3631, 0.2298, 0.8447], ["N", 0.0741, 0.0143, 0.9686], ["O", 0.8524, 0.049, 0.4485], ["O", 0.2499, 0.0369, 0.761], ["N", 0.6657, 0.4413, 0.8762], ["Zr", 0.0375, 0.8302, 0.0664], ["Zr", 0.3697, 0.3934, 0.2796], ["Si", 0.8675, 0.4019, 0.247], ["Zr", 0.5239, 0.3042, 0.9067], ["N", 0.2987, 0.5758, 0.6171], ["O", 0.7413, 0.6369, 0.302], ["O", 0.9511, 0.5249, 0.276], ["O", 0.1275, 0.7487, 0.9209], ["N", 0.7701, 0.9946, 0.7106], ["O", 0.2151, 0.2656, 0.6243], ["Zr", 0.3761, 0.3813, 0.6738], ["Zr", 0.7332, 0.4004, 0.7087], ["N", 0.5612, 0.3086, 0.6787], ["O", 0.4841, 0.9908, 0.6719], ["Zr", 0.3965, 0.6037, 0.4623], ["O", 0.2124, 0.4195, 0.1705], ["Zr", 0.3313, 0.981, 0.1559], ["Zr", 0.6688, 0.7029, 0.5685], ["O", 0.7691, 0.262, 0.573], ["O", 0.0323, 0.8069, 0.6758], ["O", 0.6841, 0.5203, 0.5611], ["O", 0.9195, 0.8589, 0.8824]]}, "run_times": ["r²SCAN and HSE06 on the channel in our DFT code, 2 runs (3 to 12 atoms): 8 to 30 s each on 16 vCPUs (AMD EPYC, Intel Xeon).", "melt, quench and vibrations of the glass with PET-MAD, 6 runs (104 atoms): 946 to 2,155 s each on 4 vCPUs (AMD EPYC, Intel Xeon).", "r²SCAN relaxation of the glass in our DFT code, 6 runs (104 atoms): 159 to 1,494 s each on 16 vCPUs (AMD EPYC, Intel Xeon).", "levels of the glass in our DFT code, once with HSE06 and twice with dielectric-dependent PBE0, 6 runs (104 atoms): 212 to 431 s each on 16 vCPUs (AMD EPYC).", "melt and quench of the film with PET-MAD, 16 runs (121 atoms): 1,319 to 2,194 s each on 4 vCPUs (AMD EPYC, Intel Xeon).", "relaxation of the sheet on the film with PET-MAD and D3, 16 runs (157 atoms): 412 to 979 s each on 4 vCPUs (AMD EPYC).", "r²SCAN+rVV10 relaxation of the stack in our DFT code, 16 runs (157 atoms): 68 to 267 s each on 16 vCPUs (AMD EPYC, Intel Xeon)."]}